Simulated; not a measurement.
{"formula": "AgAuIn2O4", "space_group": "P-6m2", "property": "point defect", "of": {"defect": "Tb on Ag's site"}, "method": {"name": "r²SCAN supercell at one k-point, searched from several starting structures in PBEsol, corrected for its size, and set against HSE06's band edges, with the 4f electrons of Tb held in the core, as many as Tb³⁺ has", "program": "VASP 6.6.1, with our DFT code for the band edges and the permittivity, and pydefect 0.10.1 for the correction", "known_error": "This sort of defect wasn't checked systematically, but donors' levels deeper than 0.1 eV were 0.4 eV from measured ones on average, and anion vacancies' 0.6 eV; any level at which the 4f shell of Tb gains or loses an electron is missing, and so is any charge that needs one; formation energies were 0.5 eV off for Schottky and Frenkel pairs, nearly all in halides, and a like calculation of neutral oxygen vacancies was 0.8 eV off; those tests had no host whose gap r²SCAN closes."}, "notes": ["The remaining notes are on the crystal's structure and ground state.", "r²SCAN puts Cu's and Ag's filled d levels too high, so such a compound's gap is typically 0.8 to 1.5 eV too narrow, and can close."], "caution": "Some of these results are doubtful; see the notes after them.", "values": {"stable_charges": null, "transition_levels": null, "formation_energy_with_fermi_level_at_valence_band_top_eV": null, "formation_energy_with_fermi_level_in_mid_gap_eV": null}, "structure": {"cell": {"a": 3.301, "c": 12.506}, "sites": [["Ag", "1a", 0, 0, 0], ["Au", "1d", "1/3", "2/3", 0.5], ["In", "2i", "2/3", "1/3", 0.2519], ["O", "2g", 0, 0, 0.1667], ["O", "2h", "1/3", "2/3", 0.336]], "relaxed_in": "r²SCAN", "starting_structure": "a calculated one from the Open Quantum Materials Database"}, "ground_state": {"method": "r²SCAN", "program": "our DFT code", "energy_above_hull_meV_per_atom": 19, "magnetic_order": "none"}, "notes_on_the_results": {"notes": ["Charges from +2 to 0 were calculated, in a supercell of 72 atoms whose images lie 9.9 Å apart. There, at one mean-value k-point, away from Γ, VASP relaxed seven defect structures with PBEsol, and then, with r²SCAN, the best at each charge that the defect held. A relaxation stops, often at its first step in the second functional, once it is predicted to gain under 4 meV more in the first or 8 meV in the second, and that gain is counted. One that runs out of steps may have up to 50 meV left. The size correction (after Kumagai and Oba) uses a static permittivity of 7.4 to 8.8 by axis, from our DFT code's perturbation theory with r²SCAN. That functional gives this crystal next to no gap, so the permittivity is a rough one, from a coarse k-mesh that avoids the points of high symmetry, and with the response to a field in HSE06.", "The band edges are HSE06's, by our DFT code, 0.7 eV apart. Aligned by the mean electrostatic potential, HSE06's valence-band top lies 0.47 eV below r²SCAN's, and its conduction-band bottom 0.23 eV above r²SCAN's, whose gap is 0.03 eV with the supercell's settings. Since its bands meet or nearly do, r²SCAN's edges needn't be the same states as HSE06's, so whatever rests on them is rough. Spin–orbit coupling is left out, and may narrow that gap by up to a few tenths of an eV. Unless it is said below, a deep level stays put while those edges move, so its depth changes by that edge's shift.", "The defect's levels aren't settled, since at every charge that was calculated some of the charge was in a band, and not on the defect.", "These further numbers aren't settled. A state at a charge of 0 isn't counted, since some of the charge is in a band. r²SCAN has only that state, and so no level. The formation energy in mid-gap is then 6.34 eV, under the conditions of growth that favour the defect most.", "The remaining notes are on the crystal's structure and ground state.", "Spin–orbit coupling takes the ground state's density of states at the Fermi level from 0.02 to 0.11 per eV per atom."]}, "run_times": {"this_property": ["Our DFT code, r²SCAN single point (8 atoms, 98 k-points): 6 s on 4 vCPUs (AMD EPYC).", "Our DFT code, HSE06 single point with band energies (8 atoms, 192 k-points, bands at 4 k-points): 58 s on 16 vCPUs (AMD EPYC).", "Our DFT code, HSE06 single point (8 atoms, 192 k-points): 23 s on 16 vCPUs (AMD EPYC).", "Our DFT code, r²SCAN single point with band energies (8 atoms, 243 k-points, bands at 4 k-points): 11 s on 4 vCPUs (AMD EPYC).", "Our DFT code, r²SCAN DFPT permittivity and Born charges with their ground state (8 atoms, 98 k-points): 4.7 min on 4 vCPUs (AMD EPYC).", "Our DFT code, HSE06 DFPT permittivity and Born charges with their ground state (8 atoms, 98 k-points): 16 min on 16 vCPUs (AMD EPYC).", "Our DFT code, r²SCAN DFPT Γ-point phonons with their ground state (8 atoms, 98 k-points): 22 min on 4 vCPUs (AMD EPYC).", "pydefect, finite-size charge corrections, 4 runs: 3 s each on 4 vCPUs (AMD EPYC), summing to 12 s.", "Its runs, timed or not, include those on the perfect crystal, and any on an element, but not those behind its hull of competing phases."]}}